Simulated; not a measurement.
{"title": "SiHCl₃(g) → SiHCl₂* + Cl*, at the two atoms of one dimer (bare Si and bare Si) on otherwise H-covered Si(001)-2×1, with one P atom just under the site", "sort": "dissociative adsorption", "process": "epitaxy on Si from the vapour, or its doping, pretreatment or contamination", "equation": "SiHCl₃(g) → SiHCl₂* + Cl*", "surface": "H-covered Si(001)-2×1, with one P atom just under the site: rows of dimers, eight to a cell. Each dangling bond bears H, except at the reacting site. The site is the two atoms of one dimer (Si and Si), which are bare. What it costs to uncover a site isn't counted. In the equation, * marks a group on the surface.", "molecules": ["trichlorosilane"], "series": [{"series": "dissociative adsorption, as a guest atom changes (reaction: SiHCl₃(g) → SiHCl₂* + Cl*; crystal: Si; face: (001)-2×1; cover of the other sites: H; at the two atoms of one dimer (bare Si and bare Si))", "what_changes": "a guest atom", "here": "with one P atom just under the site"}, {"series": "dissociative adsorption, as the reaction changes (crystal: Si; face: (001)-2×1; cover of the other sites: H; a guest atom: with one P atom just under the site; at the two atoms of one dimer (bare Si and bare Si))", "what_changes": "the reaction", "here": "SiHCl₃(g) → SiHCl₂* + Cl*"}], "method": {"slab": "The slab has 7 atomic layers, and was built at the bulk's r²SCAN+rVV10 lattice constants. Its lowest two layers are held, as is the underside's ending of H. The top's reconstruction and cover were chosen, and weren't tested against others. For this record DFT relaxed all but the 64 held atoms of the slab's 158 (Si₁₁₁PH₄₆), in a periodic cell of 15.37 by 15.37 Å at 90° (2.36 nm²) that is 27.5 Å high.", "dft": "Plane-wave PAW DFT in our DFT code, with a cutoff of 510 eV (around which the plane waves fade out), the single k-point (0.25, 0.25), Gaussian smearing of 0.02 eV and a dipole correction. Each gas is one molecule in a box, at the same cutoff. Structures were converged on r²SCAN+rVV10's own forces, to 0.03 eV/Å unless a doubt says otherwise, by our optimiser, in which a learned potential only chooses the next point. Each energy is then a single point with a search for lower electronic states, magnetic ones included. The values in HSE06-D3(BJ), rev-vdW-DF2 and RPBE are such single points on r²SCAN+rVV10's structures, and not those methods' own minima or saddles. RPBE has no dispersion term, so can put a state that dispersion binds, as it does a large adsorbed molecule, far too high.", "search": "Paths were searched with the potential PET-MAD (PET-MAD-S 1.6, learned from r²SCAN without spin), with D3(BJ) added. From 2 choices of reacting atoms it relaxed 112 poses with the bonds half made, tried to climb from 16 of them to saddles, and drove the bonds from 10 other starts, and found 7 paths, repeats included. 3 of the lowest paths were then tried in DFT. The record gives one that runs downhill from the gas if there is one, and otherwise the lowest, preferring those without side reactions. Each saddle has a negative curvature in DFT, and was followed down on both sides. A lower path, or another reaction altogether, may exist. Any barrier between the gas and the path's start wasn't searched for in DFT.", "zero_point_terms": "They are harmonic, from the vibrations of 11 atoms at and around the reacting bonds, with all the others held. Each is for r²SCAN+rVV10's own states, and needn't suit a method whose value is between others.", "warnings": "The optimiser's points go through the program's interface for dynamics, which can warn of a trajectory's energy whenever the search jumps to an unrelated structure. A real change of electronic state at a given structure shows against its single point, and is then listed as a doubt."}, "known_errors": ["This sort of step missed our check against measurements. Against 3 measured activation energies of hydrides' and HCl's sticking on Si(001) and Ge(001), with zero-point terms added and the lowest of our mechanisms for each, r²SCAN+rVV10 was off by 0.33 eV on average (98% of their mean size), and too low in each. On the same structures the error was 0.26 eV (77%) in HSE06-D3(BJ), 0.21 eV (62%) in rev-vdW-DF2, 0.19 eV (57%) in RPBE. An apparent activation energy of sticking is only a rough measure of the saddle's energy from the gas.", "In 94 random steps of this kind, a second search with two to four times the tries found a path more than 0.1 eV lower, or one with no barrier, in 6, where barriers averaged 1.0 eV. Six slower ones hadn't ended, and neither search can find a mechanism that wasn't among its routes.", "On our structures, mostly of non-metals, VASP's single points repeated 133 of r²SCAN+rVV10's barriers to 0.008 eV on average (1% of their mean size), and 159 reaction energies to 0.012 eV (1%). A finer k-mesh moved such values by under 0.01 eV on average (under 1%), and by 0.17 eV at most.", "Energies are electronic ones, extrapolated to no smearing, with no zero-point, thermal or entropy terms and no spin–orbit coupling. They hold for this slab and coverage, and the slab's size wasn't varied for this case."], "doubts": ["Some of these results are doubtful; see the notes after them."], "reacting_bonds": {"site_and_mechanism": "SiHCl₂ goes to a surface Si atom and Cl to the other", "bonds_to_form": ["Si159–Si11", "Cl160–Si12"], "bonds_to_break": ["Si159–Cl160"]}, "outcome": "One saddle was found on the path.", "values": [{"quantity": "barrier", "definition": "The energy of the saddle less that of the adsorbed complex. The path itself starts 0.06 eV above the latter, and no barrier between those two was calculated.", "eV": {"r²SCAN+rVV10": 0.26, "HSE06-D3(BJ)": 0.27, "rev-vdW-DF2": 0.27, "RPBE": 0.53}, "agreement": "The slab's 3 methods with dispersion span 0.01 eV, or 4% of r²SCAN+rVV10's value.", "zero_point_term_to_add_eV": {"r²SCAN+rVV10": -0.01}}, {"quantity": "saddle's energy from the gas", "definition": "The energy of the saddle less that of the reactants apart. It's negative where the saddle lies below the gas's level.", "eV": {"r²SCAN+rVV10": -0.11, "HSE06-D3(BJ)": -0.3, "rev-vdW-DF2": -0.11, "RPBE": 0.8}, "agreement": "The slab's 3 methods with dispersion agree on the sign, and span 0.19 eV, or 173% of r²SCAN+rVV10's value. RPBE, without dispersion, has the opposite sign to r²SCAN+rVV10.", "zero_point_term_to_add_eV": {"r²SCAN+rVV10": 0.0}}, {"quantity": "reverse barrier", "definition": "The energy of the saddle less that of the path's end.", "eV": {"r²SCAN+rVV10": 1.4, "HSE06-D3(BJ)": 1.43, "rev-vdW-DF2": 1.34, "RPBE": 1.42}, "agreement": "The slab's 3 methods with dispersion span 0.09 eV, or 6% of r²SCAN+rVV10's value.", "zero_point_term_to_add_eV": {"r²SCAN+rVV10": -0.02}}, {"quantity": "largest rise", "definition": "Each method's own largest rise from one state to a later one, between the reactants and the products, among the states that it calculated. In r²SCAN+rVV10 it's from the adsorbed complex to the saddle.", "eV": {"r²SCAN+rVV10": 0.26, "HSE06-D3(BJ)": 0.27, "rev-vdW-DF2": 0.27, "RPBE": 0.8}, "agreement": "The slab's 3 methods with dispersion span 0.01 eV, or 4% of r²SCAN+rVV10's value.", "zero_point_term_to_add_eV": {"r²SCAN+rVV10": -0.01}}, {"quantity": "adsorption energy", "definition": "The energy of the adsorbed complex less that of the reactants apart. It's negative where the gas binds, before it reacts. Only places near the reacting sites were searched.", "eV": {"r²SCAN+rVV10": -0.38, "HSE06-D3(BJ)": -0.57, "rev-vdW-DF2": -0.39, "RPBE": 0.27}, "agreement": "The slab's 3 methods with dispersion agree on the sign, and span 0.19 eV, or 50% of r²SCAN+rVV10's value. RPBE, without dispersion, has the opposite sign to r²SCAN+rVV10.", "zero_point_term_to_add_eV": {"r²SCAN+rVV10": 0.01}}, {"quantity": "reaction energy", "definition": "The energy of the path's end less that of the reactants apart. It's negative where the step releases energy. The product is the minimum in which this path ends, and may not be the lowest.", "eV": {"r²SCAN+rVV10": -1.51, "HSE06-D3(BJ)": -1.73, "rev-vdW-DF2": -1.46, "RPBE": -0.62}, "agreement": "The slab's 3 methods with dispersion agree on the sign, and span 0.27 eV, or 18% of r²SCAN+rVV10's value. RPBE, without dispersion, has the same sign as r²SCAN+rVV10.", "zero_point_term_to_add_eV": {"r²SCAN+rVV10": 0.02}}, {"quantity": "reaction energy to the lowest product found", "definition": "The same equation's energy, to the lowest product of a separate search over sites and conformers, which a learned potential proposed and DFT relaxed. No path to that product was calculated. This case's series take this value. Its route or site, before it relaxed: SiHCl₂ goes to a surface Si atom and Cl to the other. In it Si11 is bonded to Cl160, Si27, P23 and Si12; Si12 is bonded to Si28, Si159, Si24 and Si11; Si159 is bonded to H163, Cl162, Cl161 and Si12; Cl160 is bonded to Si11.", "eV": {"r²SCAN+rVV10": -1.59, "HSE06-D3(BJ)": -1.82, "rev-vdW-DF2": -1.53, "RPBE": -0.6}, "agreement": "The slab's 3 methods with dispersion agree on the sign, and span 0.29 eV, or 18% of r²SCAN+rVV10's value. RPBE, without dispersion, has the same sign as r²SCAN+rVV10."}], "rate_constants": {"about": "log₁₀ of rates in s⁻¹ over one saddle at one site, by harmonic transition-state theory. Each takes its method's energies, and r²SCAN+rVV10's quantum vibrations of the atoms that the zero-point terms cover, with those under 50 cm⁻¹ raised to that. The spread is that of the methods with dispersion. It isn't the whole error, since tunnelling, other paths, anharmonic motion and the other atoms' entropy are left out. None is given where a barrier is too low for the theory, or from a molecule that the method binds by under 3kT. They haven't been checked against measurements, and aren't rates of growth or etching.", "tables": [{"of": "From the gas over the saddle. It's for a free site and an ideal gas at 1 Torr, and holds while adsorbed molecules mostly desorb again. None is given where they would mostly fill the site.", "rates": [{"celsius": 400, "log10_per_second": {"r²SCAN+rVV10": 1.0, "HSE06-D3(BJ)": 2.4, "rev-vdW-DF2": 1.0, "RPBE": -5.9}, "spread_in_decades": 1.4}, {"celsius": 600, "log10_per_second": {"r²SCAN+rVV10": 1.0, "HSE06-D3(BJ)": 2.0, "rev-vdW-DF2": 1.0, "RPBE": -4.3}, "spread_in_decades": 1.0}, {"celsius": 800, "log10_per_second": {"r²SCAN+rVV10": 1.0, "HSE06-D3(BJ)": 1.9, "rev-vdW-DF2": 1.0, "RPBE": -3.3}, "spread_in_decades": 0.9}, {"celsius": 1000, "log10_per_second": {"r²SCAN+rVV10": 1.1, "HSE06-D3(BJ)": 1.8, "rev-vdW-DF2": 1.1, "RPBE": -2.5}, "spread_in_decades": 0.7}]}, {"of": "From the adsorbed complex over the saddle. The molecule can desorb instead, so this doesn't rank gases by how readily they react.", "rates": [{"celsius": 400, "log10_per_second": {"r²SCAN+rVV10": 9.5, "HSE06-D3(BJ)": 9.4, "rev-vdW-DF2": 9.4, "RPBE": null}, "spread_in_decades": 0.1}, {"celsius": 600, "log10_per_second": {"r²SCAN+rVV10": 9.9, "HSE06-D3(BJ)": 9.8, "rev-vdW-DF2": 9.8, "RPBE": null}, "spread_in_decades": 0.1}, {"celsius": 800, "log10_per_second": {"r²SCAN+rVV10": 10.2, "HSE06-D3(BJ)": 10.1, "rev-vdW-DF2": 10.1, "RPBE": null}, "spread_in_decades": 0.1}, {"celsius": 1000, "log10_per_second": {"r²SCAN+rVV10": 10.4, "HSE06-D3(BJ)": 10.3, "rev-vdW-DF2": 10.3, "RPBE": null}, "spread_in_decades": 0.1}]}, {"of": "Backwards from the path's end over the saddle.", "rates": [{"celsius": 400, "log10_per_second": {"r²SCAN+rVV10": 1.7, "HSE06-D3(BJ)": 1.4, "rev-vdW-DF2": 2.1, "RPBE": 1.5}, "spread_in_decades": 0.7}, {"celsius": 600, "log10_per_second": {"r²SCAN+rVV10": 4.0, "HSE06-D3(BJ)": 3.9, "rev-vdW-DF2": 4.4, "RPBE": 3.9}, "spread_in_decades": 0.5}, {"celsius": 800, "log10_per_second": {"r²SCAN+rVV10": 5.5, "HSE06-D3(BJ)": 5.4, "rev-vdW-DF2": 5.8, "RPBE": 5.4}, "spread_in_decades": 0.4}, {"celsius": 1000, "log10_per_second": {"r²SCAN+rVV10": 6.6, "HSE06-D3(BJ)": 6.4, "rev-vdW-DF2": 6.8, "RPBE": 6.5}, "spread_in_decades": 0.4}]}]}, "notes": ["Where two minima follow each other on the path, the saddle between them wasn't located. They can differ in conformation or in bonding.", "HSE06-D3(BJ)'s values are less sure, since the program warned of the path's end (gap may close)."], "states": {"about": "All of these are r²SCAN+rVV10's, unless a key names another method. An atom's number is its place in the cell, and a bonded neighbour is any atom within about 1.3 times the sum of the covalent radii, which at a saddle can be a mere contact. Energies count from the surface before the step, with any arriving gas far away. An imaginary wavenumber is from DFT's curvature along a direction that the optimiser's model gave, so its size is a lower limit. Stiff vibrations are the harmonic ones above 1300 cm⁻¹, of the atoms around the reacting bonds alone. Bader's charges are left out where their basins were doubtful, and on a slab with covalent bonds between like atoms, where their signs can mislead. Löwdin's are on another scale, and are too positive by the electrons that their orbitals miss, as their mean shows. Atoms' moments are Hirshfeld's. A slab's gap and edges are those of the whole thin slab at its k-points, surface states and underside included, so they aren't the material's own. Those points omit Γ, so they can overstate even the slab's gap, and serve only to compare states. Where a molecule has no bound empty level, its LUMO is a state of its box. The dipole is the whole cell's, and is positive where its positive end is on top.", "in_order": [{"state": "the surface before the step", "is": "a minimum", "bonded_neighbours_Å": {"Si11": "P23 2.38, Si27 2.41, Si12 2.43", "Si12": "Si24 2.34, Si28 2.35, Si11 2.43"}, "loewdin_charges_e": {"Si11": -0.13, "Si12": 0.02, "mean of all atoms": 0.04}, "moments_muB": {"cell": 1.0, "Si12": 0.58}, "gap_eV": {"r²SCAN+rVV10": 1.1, "HSE06-D3(BJ)": 1.41}, "band_edges_from_the_vacuum_eV": {"r²SCAN+rVV10": {"highest_filled": -4.86, "lowest_empty": -3.76}, "HSE06-D3(BJ)": {"highest_filled": -5.01, "lowest_empty": -3.6}}, "dipole_e_Å": 0.05}, {"state": "the arriving gas", "is": "a molecule of SiHCl₃", "lengths_Å": {"Si159–Cl160": 2.03}, "stiff_vibrations_per_cm": [2303], "bonded_neighbours_Å": {"Si159": "H163 1.47, Cl162 2.03, Cl160 2.03, Cl161 2.03", "Cl160": "Si159 2.03"}, "loewdin_charges_e": {"Si159": 1.09, "Cl160": -0.22, "mean of all atoms": 0.07}, "homo_lumo_gap_eV": {"r²SCAN+rVV10": 7.45, "HSE06-D3(BJ)": 8.21}}, {"state": "the adsorbed complex", "is": "a minimum off the path, the lowest that was found with the gas whole, which may lie at another site", "energy_eV": -0.38, "lengths_Å": {"Si159–Cl160": 2.03, "Si159–Si12": 3.75, "Si159–H153": 3.0}, "stiff_vibrations_per_cm": [2275], "bonded_neighbours_Å": {"Si12": "Si24 2.34, Si28 2.35, Si11 2.43", "H153": "Si9 1.49", "Si159": "H163 1.47, Cl160 2.03, Cl162 2.03, Cl161 2.04", "Cl160": "Si159 2.03"}, "loewdin_charges_e": {"Si12": 0.01, "H153": -0.06, "Si159": 1.05, "Cl160": -0.2, "mean of all atoms": 0.04}, "moments_muB": {"cell": 1.0, "Si12": 0.53}, "gap_eV": {"r²SCAN+rVV10": 1.07, "HSE06-D3(BJ)": 1.4}, "dipole_e_Å": -0.05}, {"state": "the path's start", "is": "a minimum", "energy_eV": -0.32, "lengths_Å": {"Si159–Si11": 3.74, "Cl160–Si12": 5.32, "Si159–Cl160": 2.03}}, {"state": "intermediate 1", "is": "a minimum", "energy_eV": -0.22, "lengths_Å": {"Si159–Si11": 2.59, "Cl160–Si12": 4.15, "Si159–Cl160": 2.09}}, {"state": "the saddle", "is": "a saddle", "energy_eV": -0.11, "lengths_Å": {"Si159–Si11": 2.44, "Cl160–Si12": 3.69, "Si159–Cl160": 2.18}, "angles_deg": {"Cl160–Si159–Si11": 84, "Si159–Cl160–Si12": 90}, "imaginary_wavenumber_per_cm": 42, "stiff_vibrations_per_cm": [2123], "bonded_neighbours_Å": {"Si11": "P23 2.36, Si27 2.37, Si12 2.41, Si159 2.44", "Si12": "Si24 2.34, Si28 2.35, Si11 2.41", "Si159": "H163 1.49, Cl161 2.12, Cl160 2.18, Cl162 2.19, Si11 2.44", "Cl160": "Si159 2.18"}, "loewdin_charges_e": {"Si11": 0.1, "Si12": 0.05, "Si159": 0.83, "Cl160": -0.32, "mean of all atoms": 0.04}, "moments_muB": {"cell": 1.0, "Si12": 0.59}, "gap_eV": {"r²SCAN+rVV10": 1.21, "HSE06-D3(BJ)": 1.53}, "dipole_e_Å": -0.76}, {"state": "the path's end", "is": "a minimum", "energy_eV": -1.51, "lengths_Å": {"Si159–Si11": 2.34, "Cl160–Si12": 2.08, "Si159–Cl160": 4.41}, "stiff_vibrations_per_cm": [2189], "bonded_neighbours_Å": {"Si11": "Si27 2.33, Si159 2.34, Si12 2.39, P23 2.34", "Si12": "Cl160 2.08, Si28 2.34, Si24 2.34, Si11 2.39", "Si159": "H163 1.48, Cl161 2.05, Cl162 2.06, Si11 2.34", "Cl160": "Si12 2.08"}, "loewdin_charges_e": {"Si11": 0.02, "Si12": 0.37, "Si159": 0.8, "Cl160": -0.24, "mean of all atoms": 0.04}, "moments_muB": {"cell": 1.0}, "gap_eV": {"r²SCAN+rVV10": 0.17, "HSE06-D3(BJ)": 0.35}, "dipole_e_Å": -0.07}]}, "structures": {"about": "Positions in Å of the reacting groups and the atoms that hold them, with the vacuum along +z. The slab is periodic in its plane, so two bonded atoms may be printed a cell apart. The minima and saddles are r²SCAN+rVV10's.", "the path's start": "Si11 8.24 7.60 15.21; Si12 10.64 7.69 14.90; P23 7.84 5.83 13.67; Si24 11.41 5.80 13.77; Si27 7.82 9.50 13.80; Si28 11.41 9.61 13.77; Si159 5.88 6.77 18.00; Cl160 7.55 6.05 18.90; Cl161 4.25 6.13 19.05; Cl162 5.90 8.80 18.02; H163 5.78 6.25 16.63", "the saddle": "Si11 8.32 7.66 15.03; Si12 10.72 7.69 14.93; P23 7.83 5.79 13.68; Si24 11.42 5.78 13.78; Si27 7.78 9.59 13.76; Si28 11.42 9.62 13.77; Si159 7.02 7.14 17.04; Cl160 8.85 6.13 17.69; Cl161 6.20 7.02 18.98; Cl162 6.11 9.12 16.75; H163 6.16 6.15 16.33", "the path's end": "Si11 8.40 7.68 14.84; Si12 10.79 7.70 14.91; P23 7.84 5.75 13.64; Si24 11.43 5.76 13.76; Si27 7.79 9.64 13.73; Si28 11.40 9.63 13.74; Si159 7.15 7.28 16.78; Cl160 11.54 7.68 16.85; Cl161 8.24 6.45 18.30; Cl162 6.31 9.04 17.44; H163 6.03 6.36 16.49"}, "notes_on_the_results": {"doubts": ["The program warned of the lowest product in HSE06-D3(BJ) (gap may close)."]}, "run_times": ["relaxations with the learned potential PET-MAD and D3(BJ) (158 atoms): 48 s on 8 vCPUs (Intel Xeon).", "search for the step's paths with the learned potential PET-MAD and D3(BJ) (163 atoms): 2,004 s on 16 vCPUs (Intel Xeon).", "r²SCAN+rVV10 relaxation in our DFT code, with the learned potential PET-MAD choosing the steps, 7 runs (158 to 163 atoms): 195 to 656 s each on 16 vCPUs (AMD EPYC).", "r²SCAN+rVV10 single point in our DFT code, with a search for lower electronic states, 11 runs (158 to 163 atoms): 150 to 398 s each on 16 vCPUs (AMD EPYC, AMD EPYC 9755, Intel Xeon).", "r²SCAN+rVV10 relaxation of a molecule in our DFT code, with the learned potential PET-MAD choosing the steps (5 atoms): 15 s on 8 vCPUs (AMD EPYC).", "r²SCAN+rVV10 single point of a molecule in our DFT code, with a search for lower electronic states (5 atoms): 18 s on 8 vCPUs (AMD EPYC).", "r²SCAN+rVV10 search for saddles and their ends in our DFT code, with the learned potential PET-MAD choosing the steps (163 atoms): 3,691 s on 16 vCPUs (AMD EPYC).", "search for the lowest product with the learned potential PET-MAD and D3(BJ) (163 atoms): 281 s on 16 vCPUs (Intel Xeon).", "rev-vdW-DF2 single point in our DFT code, with a search for lower electronic states, 2 runs (158 to 163 atoms): 86 to 455 s each on 16 vCPUs (AMD EPYC, Intel Xeon).", "RPBE single point in our DFT code, with a search for lower electronic states, 2 runs (158 to 163 atoms): 74 to 113 s each on 16 vCPUs (AMD EPYC).", "HSE06-D3(BJ) single point in our DFT code, with a search for lower electronic states (163 atoms): 27 s on one H100.", "rev-vdW-DF2 single point of a molecule in our DFT code, with a search for lower electronic states (5 atoms): 12 s on 8 vCPUs (AMD EPYC).", "RPBE single point of a molecule in our DFT code, with a search for lower electronic states (5 atoms): 7 s on 8 vCPUs (AMD EPYC).", "HSE06-D3(BJ) single point of a molecule in our DFT code, with a search for lower electronic states (5 atoms): 16 s on 8 vCPUs (AMD EPYC).", "HSE06-D3(BJ) single point in our DFT code, with a search for lower electronic states (158 atoms): 20 s on one H200.", "rev-vdW-DF2 single points on 3 structures in our DFT code, with a search for lower electronic states (163 atoms): 479 s on 16 vCPUs (AMD EPYC).", "RPBE single points on 3 structures in our DFT code, with a search for lower electronic states (163 atoms): 385 s on 16 vCPUs (AMD EPYC).", "HSE06-D3(BJ) single points on 3 structures in our DFT code, with a search for lower electronic states (163 atoms): 63 s on one H200.", "r²SCAN+rVV10 force constants by finite differences in our DFT code, 4 runs (158 to 163 atoms): 1,085 to 2,164 s each on 16 vCPUs (AMD EPYC).", "r²SCAN+rVV10 force constants by finite differences in our DFT code (5 atoms): 65 s on 8 vCPUs (AMD EPYC)."]}